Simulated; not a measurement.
{"material": "amorphous Y₄₉Hf₂₈Ta₂₃ oxide", "nominal_atomic_percent": {"Hf": 9.76, "O": 65.16, "Ta": 8.01, "Y": 17.07}, "how_its_cells_were_made": "The learned potential PET-MAD-S 1.6 cooled 6 melts of about 101 atoms (starting temperature 4400 to 4500 K) at 96 to 99 K/ps, with its pressure corrected to DFT's, to 45% of their starting temperature, and then to 300 K in a few ps. VASP, in r²SCAN+rVV10 without spin, then relaxed each glass's atoms and volume at 0 K. Springs kept the hot anions from pairing. So fast a quench leaves more disorder than a real glass has, and the composition may really crystallise or unmix.", "cell": "Number 1 of 6. One cell's values scatter about the glass's.", "atoms_in_the_cell": {"Hf": 10, "O": 67, "Ta": 8, "Y": 18}, "structure": {"method": "A learned potential's quench, last relaxed in r²SCAN+rVV10 by our DFT code.", "cubic_cell_side_angstrom": 11.163, "positions_angstrom": {"Hf": [[9.26, 2.89, 7.02], [1.27, 10.41, 9.53], [6.07, 8.94, 1.22], [8.99, 10.84, 3.04], [3.27, 0.02, 0.65], [2.84, 6.29, 4.19], [5.01, 8.28, 6.07], [0.74, 8.48, 1.65], [3.55, 0.07, 6.48], [8.91, 0.35, 8.4]], "O": [[4.91, 0.66, 10.91], [9.9, 9.05, 2.17], [3.17, 7.32, 5.99], [9.61, 7.96, 5.04], [8.02, 1.28, 6.81], [4.54, 9.98, 1.82], [5.39, 6.83, 7.61], [5.19, 5.48, 4.97], [4.11, 4.39, 0.21], [10.44, 11.15, 9.71], [5.94, 2.73, 4.64], [3.73, 6.52, 9.93], [1.71, 10.23, 2.01], [0.84, 2.6, 4.6], [11.02, 4.03, 6.73], [7.18, 7.84, 2.59], [10.64, 1.24, 7.09], [7.93, 10.14, 4.74], [1.45, 5.33, 10.91], [4.81, 10.24, 5.1], [2.43, 7.82, 0.77], [3.11, 9.89, 10.08], [8.1, 4.31, 7.71], [7.64, 5.58, 4.19], [7.88, 3.2, 0.82], [10.14, 4.55, 2.99], [6.66, 5.58, 10.26], [0.9, 9.1, 7.99], [3.98, 9.47, 7.5], [2.1, 5.39, 2.05], [3.4, 2.13, 6.1], [2.58, 4.28, 8.22], [4.33, 5.55, 2.62], [7.58, 10.35, 1.38], [7.6, 0.03, 9.84], [9.17, 2.27, 9.13], [6.18, 3.11, 10.15], [1.83, 7.88, 3.38], [5.38, 4.06, 7.11], [10.85, 6.65, 1.65], [6.91, 5.27, 1.95], [1.11, 6.49, 8.18], [3.11, 4.14, 4.38], [2.09, 10.86, 5.0], [8.38, 7.17, 7.36], [10.12, 0.64, 1.53], [10.2, 5.5, 9.16], [5.12, 7.16, 1.1], [10.3, 4.07, 0.15], [3.08, 1.25, 2.28], [0.61, 2.99, 9.2], [9.45, 9.77, 7.27], [6.77, 7.65, 5.24], [5.28, 0.7, 7.25], [4.58, 7.78, 3.91], [6.03, 8.98, 10.42], [0.91, 5.63, 4.68], [5.53, 2.83, 1.82], [6.68, 9.31, 7.3], [1.63, 0.8, 10.88], [9.12, 3.43, 5.06], [10.55, 11.12, 4.23], [8.87, 8.15, 9.96], [1.97, 0.37, 7.78], [7.74, 1.25, 3.21], [0.32, 9.08, 10.88], [0.99, 2.98, 1.72]], "Ta": [[8.22, 8.74, 6.08], [0.28, 4.8, 1.43], [5.99, 6.42, 3.33], [3.45, 6.32, 0.68], [0.86, 4.89, 9.19], [6.06, 4.18, 0.56], [11.02, 4.12, 4.78], [4.55, 3.57, 5.52]], "Y": [[9.21, 7.01, 3.14], [4.61, 4.66, 9.03], [8.5, 4.22, 9.89], [2.84, 7.73, 8.26], [1.46, 2.48, 7.23], [3.32, 3.4, 2.24], [0.22, 10.55, 6.2], [7.0, 5.6, 6.37], [6.93, 7.51, 9.16], [5.38, 10.62, 9.07], [10.34, 7.61, 8.44], [10.89, 1.92, 10.94], [6.83, 1.23, 0.59], [0.91, 0.97, 2.96], [9.36, 9.81, 0.02], [6.58, 0.62, 5.35], [3.23, 9.59, 3.56], [7.85, 3.47, 3.15]]}}, "density": {"method": "The volume that VASP's r²SCAN+rVV10 gave after the learned potential's quench.", "known_error": "It was 4% from the measured density (root mean square) in 45 oxide glasses and dense films.", "g_per_cm3": 7.05}, "thermal_conductivity": {"method": "Calculated by the harmonic theory of Allen and Feldman, in r²SCAN+rVV10 without spin, by our plane-wave PAW DFT code. That relaxed the cell's atoms again at its volume, to 0.003 eV/Å, and found its force constants by perturbation theory, at 500 eV and Γ. They were interpolated to 4×4×4 wavevectors, with the long-ranged forces of the Born charges. A mode's diffusivity sums its couplings to the others by the heat flux, and we gave that sum's delta function a Gaussian's standard deviation of 1 meV, which is four spacings of the lower half of the modes. The modes have Bose–Einstein statistics, and the structure is frozen at every temperature. Anharmonicity, the long free paths of sound waves, any electrons' heat and a film's interfaces are left out.", "known_error": "It usually reads low, and it failed its check on films. For about 55 bulk oxide glasses at room temperature, it gave a median 0.8 of the measured value, and 0.65 to 1.1 for eight in ten. About a quarter of those were measured as diffusivities, which we multiplied by our own heat capacities. For 19 oxide and nitride films the median was 0.8 too, but that range was 0.5 to 1.6, and it predicted the changes between one laboratory's films no better than assuming none. In–Zn and In–Ga–Zn oxides read 0.45 to 0.75, and no oxide of Hf or Zr could be checked. Other temperatures are nearly unchecked, and the cold values can be much lower still, as Si₃N₄'s was at 100 K.", "at_300_k_w_per_m_k": 0.783, "along_x_y_and_z_at_300_k_w_per_m_k": [0.826, 0.767, 0.756], "by_temperature_w_per_m_k": {"100 K": 0.402, "150 K": 0.549, "200 K": 0.656, "250 K": 0.731, "300 K": 0.783, "400 K": 0.848, "500 K": 0.883, "600 K": 0.904}}, "dielectric_response": {"method": "Perturbation theory in r²SCAN+rVV10 by our DFT code, on a shifted 2×2×2 mesh, with the ions' part from the harmonic modes at Γ. One soft mode can dominate that part in a cell.", "known_error": "These weren't themselves checked against measurements. In 356 oxide cells both constants were a median 2% above those of a method in VASP, whose static constant erred by about 25% against measured oxides. That one was 1.6 to 1.8 times too high for five of nine films with much La or Zr, and only 0.4 to 0.6 of the four highest measured constants, those of Nb₂O₅, SrTa₂O₆, LaLuO₃ and a bismuth borate.", "electronic_dielectric_constant": 4.1, "static_dielectric_constant": 19.1, "mean_born_charges_e": {"Hf": 4.96, "O": -2.45, "Ta": 5.6, "Y": 3.87}}, "run_times": ["r²SCAN+rVV10 relaxation, perturbation theory with a field and Allen–Feldman sums in our DFT code (103 atoms): 903 s on 16 vCPUs (AMD EPYC)."]}